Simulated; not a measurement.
{"formula": "KBiVBr6", "space_group": "P-31c", "property": "relaxed structure and formation energy", "method": {"name": "r²SCAN+U+rVV10 (U = 1 eV on V)", "program": "dft", "known_error": "On oxides and halides with a U in our tests, it missed measured formation enthalpies by 0.03 eV per atom and volumes by 2% on average. Its competing phases and elements may have used any of our builds. Put on one zero, their energies agreed within 0.13 meV per atom in nine of ten, but about one magnetic run in fifty ended in another state."}, "notes": ["A learned potential took the relaxation's first steps, and DFT finished it. No distortion of lower symmetry was looked for, except any that an order of spins or orbitals brings, so the crystal may be unstable against one.", "The values with spin–orbit coupling rest on a further run, with no atom moved and the spins started along c. All the others leave it out. In our tests on four compounds of Pb, formation energies lay 0.12 eV per atom below measured enthalpies on average without the coupling, and 0.03 below with it.", "The hull is built from a list of measured and predicted phases of these elements, in the same method. Most of those were relaxed by a learned potential and then loosely by DFT, which in a few left the potential's cell as it was.", "The energies of the metals with a U, and of O₂, F₂ and Cl₂, each have a shift that is fitted to measured formation enthalpies.", "Our list of phases has no other structure of this formula, so none was compared.", "In our tests on five chlorides and bromides, the gap in r²SCAN with a U was up to 1.5 eV too narrow.", "With spin–orbit coupling a gap in r²SCAN+U+rVV10 is usually too narrow, so it needn't be nearer the real one than the gap without.", "r²SCAN+U+rVV10 can choose the wrong magnetic order, or give one to a crystal that really has none."], "caution": "Some of these results are doubtful; see the notes after them.", "structure": {"cell": {"a": 7.128, "c": 13.775}, "sites": [["K", "2b", 0, 0, 0], ["Bi", "2c", "1/3", "2/3", 0.25], ["V", "2d", "2/3", "1/3", 0.25], ["Br", "12i", 0.0225, 0.3783, 0.6353]], "relaxed_in": "r²SCAN+U+rVV10 (U = 1 eV on V)", "before_relaxation": {"source": "a calculated one from the Alexandria database", "space_group": "P-31c", "cell": {"a": 7.23, "c": 14.422}, "sites": [["K", "2b", 0, 0, 0], ["Bi", "2c", "1/3", "2/3", 0.25], ["V", "2d", "2/3", "1/3", 0.25], ["Br", "12i", 0.0264, 0.3832, 0.6415]]}}, "values": {"formation_energy_eV_per_atom": -1.198, "energy_above_hull_meV_per_atom": 30, "band_gap_eV": 2.48, "gap_is_direct": true, "least_direct_gap_eV": 2.48, "density_g_per_cm3": 4.27, "volume_Å3_per_atom": 33.67, "magnetic_order": "ferromagnetic", "kind_of_order_is_decided_in_this_method": false, "net_moment_μB_per_formula_unit": 3.0, "formation_energy_with_spin_orbit_eV_per_atom": -1.154, "band_gap_with_spin_orbit_eV": 1.52, "dimensions_of_bonding": 3, "is_polar": false, "nearest_neighbours_Å": {"V–Br": 2.66, "Bi–Br": 2.87, "K–Br": 3.22}, "neighbours": {"K": "6 Br at 3.22 Å [KBr₆ octahedron]", "Bi": "6 Br at 2.87 Å [BiBr₆ octahedron, angles 80 to 96°]", "V": "6 Br at 2.66 Å [VBr₆ octahedron, angles 88 to 96°]", "Br": "1 V at 2.66 Å, 1 Bi at 2.87 Å (V–Br–Bi 96°) and 1 K at 3.22 Å"}, "lowest_mixture_of_other_formulas": [{"formula": "K2BiBr5", "space_group": "Pnma", "share_of_atoms": 0.444, "formation_energy_eV_per_atom": -1.449, "structure_is_by_analogy": true}, {"formula": "VBr2", "space_group": "P-3m1", "share_of_atoms": 0.333, "formation_energy_eV_per_atom": -1.209, "structure_is_from": "the Materials Project"}, {"formula": "BiBr3", "space_group": "C2/m", "share_of_atoms": 0.222, "formation_energy_eV_per_atom": -0.814, "structure_is_from": "the Materials Project"}], "energy_above_that_mixture_meV_per_atom": 30}, "notes_on_the_results": {"notes": ["Another state ties with parallel spins, which are shown by convention.", "Through its 6 Br, Bi shares edges with 3 V. Through its 6 Br, V shares edges with 3 Bi. That count leaves out K.", "The formation energy is relative to bcc K, rhombohedral Bi, V's fitted energy and solid Br₂.", "The magnetic order is undecided, since the lowest states are too close to rank with confidence. The spins lie 7.1 Å or more apart and hardly couple, so they would be paramagnetic at all but the lowest temperatures.", "The gap depends on the order: in r²SCAN+U+rVV10 and on the same k-points, another state, with opposed spins and no net moment, has a gap that is 0.12 eV wider.", "Occupations of the d shells' natural orbitals, out of 1 for each spin, with U = 1 eV on V: V, majority 0.99 × 3, 0.16 × 2 and minority 0.12 × 2, 0.03 × 3.", "The band gap is direct, at Γ. Both edges of the gap belong to the majority spin."]}, "run_times": {"relaxation_and_ground_state": ["The learned potential PET-OMat, first guess at the structure, which DFT may not use (18 atoms): 9 s on 4 vCPUs (Intel Xeon).", "r²SCAN+U+rVV10 single point, 9 runs (spin-polarised): from 7 s (18 atoms, 32 k-points, light settings) to 62 s (36 atoms, 54 k-points) on 16 vCPUs, summing to 2.8 min.", "r²SCAN+U+rVV10 single point, 3 runs (18 atoms, spin-polarised, light settings): from 18 s (12 k-points) to 23 s (18 k-points) on 4 vCPUs (Intel Xeon), summing to 63 s.", "r²SCAN+U+rVV10 relaxation (18 atoms, 32 k-points, spin-polarised, 7 steps): 21 s on 16 vCPUs (AMD EPYC).", "r²SCAN+U+rVV10 single point (18 atoms, 12 k-points, light settings): 38 s on 4 vCPUs (Intel Xeon).", "r²SCAN+U+rVV10 single point with band energies, 3 runs (18 atoms, spin-polarised): from 8 s (12 k-points, bands at 9 k-points) to 26 s (108 k-points, bands at 29 k-points) on 16 vCPUs, summing to 46 s.", "r²SCAN+U+rVV10+SOC single point with band energies, 2 runs (18 atoms, 12 k-points): 18 s (bands at 9 k-points) and 27 s (with a search for the band edges over many further k-points) on 16 vCPUs (Intel Xeon).", "Together these used 81 vCPU-minutes."]}}